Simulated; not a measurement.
{"formula": "BaNd2NiO5", "space_group": "Immm", "property": "altermagnetism and spin splitting", "method": {"name": "r²SCAN+U (U = 2.4 eV on Ni)", "program": "our DFT code", "known_error": "Its classing of a given order agreed with a second analysis for all 137 antiferromagnets in our tests, so it is as sure as the calculated order and structure."}, "notes": ["The class leaves out the moments of the 4f electrons that are held in the core, and so holds only while those have no order of their own.", "The remaining notes are on the crystal's structure and ground state.", "Nd is calculated as trivalent, with its 4f electrons held in the core, so their moment and levels are left out. Its PAW file is pslibrary's, regenerated with an added f projector that was set by agreement with VASP.", "In our tests on oxides of divalent Mn or Ni, the gap in r²SCAN with a U was mostly too narrow, by up to 1.8 eV.", "r²SCAN+U can choose the wrong magnetic order, or give one to a crystal that really has none."], "structure": {"cell": {"a": 3.837, "b": 5.942, "c": 11.739}, "sites": [["Ba", "2a", 0, 0, 0], ["Nd", "4j", 0.5, 0, 0.2975], ["Ni", "2c", 0.5, 0.5, 0], ["O", "2d", 0.5, 0, 0.5], ["O", "8l", 0, 0.2415, 0.3558]], "relaxed_in": "r²SCAN+U (U = 2.4 eV on Ni)", "starting_structure": "a measured one from the Crystallography Open Database"}, "values": {"is_altermagnet_without_4f_moments": false, "largest_spin_moment_within_a_sphere_without_4f_moments_μB": 1.62}, "ground_state": {"method": "r²SCAN+U", "program": "our DFT code", "energy_above_hull_meV_per_atom": 0, "magnetic_order_without_4f_moments": "antiferromagnetic"}, "notes_on_the_results": {"notes": ["In the calculated order, spins are opposed in all of the Ni–Ni pairs at 3.84 Å. The real crystal's pattern can be another.", "It isn't an altermagnet, since a translation takes one spin's atoms to the other's, which makes the two spins' bands the same at every k-point. None of the orders that were searched is one."]}}